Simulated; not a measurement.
{"formula": "CaScIn2", "space_group": "P4/mmm", "property": "orbital make-up of the electronic states", "method": {"name": "r²SCAN, with Löwdin's projections of the states", "program": "our DFT code", "known_error": "In our tests on 61 crystals, our DFT code and VASP agreed within 0.05 eV on a centre and 1 point on a share nine times in ten, but another choice of orbitals often changes a share by 10 to 60% of itself, and typically moves a centre by 0.1 eV, or by 0.3 for an early metal's d and 0.7 for a metal's p."}, "notes": ["Our DFT code projects the states on free atoms' orbitals, made orthogonal by Löwdin's method, and our own script averages over energy, so counts and shares are approximate.", "A shell's centre is the mean energy of the middle 80% of its filled states, over all its element's atoms, and its marks are the means around their 10% and 90% points. Its count includes its share of the bonds, so a formally empty shell has one too.", "Energies are from the Fermi level, and states are counted down to −17 eV. A shell may have gaps between its marks, so its centre is a mean and needn't be a level. Weight in a distant band can pull a mark far out, and the centre too.", "Densities of states are of both spins, and are converged to about 5%, except beside narrow peaks and in dips. Those at the Fermi level are averaged over about 0.1 eV, so beside a steep edge they take in its tail.", "The rest of the states lies in shells that aren't named, such as most elements' outer s, or in no orbital, as between the atoms. Most metals' empty p shells aren't projected on, so their neighbours' counts and shares take in part of that weight.", "The empty d shell of Ca is projected on for the shares, and not for the counts.", "The d shells of Ca and Sc are wide enough to take in part of the neighbours' states, so their weight in the filled states and at the Fermi level can be too high.", "These states are calculated without spin–orbit coupling, which would split In 5p."], "values": {"filled_shells": {"Sc 3d": {"electrons_per_atom": 1.9, "centre_eV": -1.62, "lower_mark_eV": -5.1, "upper_mark_eV": -0.2}, "In 5s": {"electrons_per_atom": 1.4, "centre_eV": -5.66, "lower_mark_eV": -7.4, "upper_mark_eV": -2.5}, "In 5p": {"electrons_per_atom": 2.6, "centre_eV": -2.16, "lower_mark_eV": -5.4, "upper_mark_eV": -0.6}}, "states_at_the_fermi_level_per_eV_per_atom": 0.49, "mean_states_per_eV_per_atom_in_ranges_from_the_fermi_level": {"−1.5 to 0 eV": 0.51, "−0.3 to 0 eV": 0.56, "0 to 0.3 eV": 0.52, "0 to 1.5 eV": 0.91}, "shares_at_the_fermi_level_percent": {"Sc 3d": 48, "In 5p": 30, "Ca 3d": 15, "In 5s": 4, "the rest": 4}, "states_at_the_fermi_level_per_eV_per_atom_of_its_element": {"Ca 3d": 0.29, "Sc 3d": 0.95, "In 5s": 0.035, "In 5p": 0.29}}, "structure": {"cell": {"a": 3.639, "c": 7.574}, "sites": [["Ca", "1a", 0, 0, 0], ["Sc", "1b", 0, 0, 0.5], ["In", "2h", 0.5, 0.5, 0.2736]], "relaxed_in": "r²SCAN", "starting_structure": "a calculated one from the Alexandria database"}, "ground_state": {"method": "r²SCAN", "program": "our DFT code", "energy_above_hull_meV_per_atom": 32, "magnetic_order": "none"}, "notes_on_the_results": {"notes": ["Within 1.5 eV of the Fermi level the density of states, per eV and atom and averaged over about 0.1 eV, is highest (1.78) at +1.05 eV. Within 1.5 eV of the Fermi level it is lowest (0.38) at −0.60 eV."]}, "run_times": {"this_property": ["Our DFT code, r²SCAN single point with density of states, 2 runs (4 atoms, 500 k-points, 2,916-point k-mesh for the density of states): 20 to 22 s each on 4 vCPUs (AMD EPYC).", "Of these, the runs added for the analysis of the shells (methods run: r²SCAN) used 88 vCPU-seconds.", "Of these, the runs added for the analysis of the Fermi level (methods run: r²SCAN) used 80 vCPU-seconds.", "A calculation may also rest on runs that weren't added for it."]}}